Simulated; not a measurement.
{"formula": "FePt", "space_group": "P4/mmm", "property": "sound speeds, the Debye temperature, and rough estimates of the thermal conductivity", "method": {"name": "Christoffel's equation for sound, starting from the crystal as relaxed in vdW-DF-cx", "program": "VASP 6.6.1", "run_in": "vdW-DF-cx", "by_quantity": ["Debye temperature, longitudinal speed of sound, transverse speed of sound: vdW-DF-cx, from the elastic constants"], "in_general": "The elastic constants, from strained cells in the ground state's own method, give the speeds and the Debye temperature. Cahill's model gives the conductivity of a glass, and Slack's formula a rough one for the crystal, with no scattering calculated and the anharmonicity guessed from Poisson's ratio. In our test on 51 measured crystals, with r²SCAN's elastic constants, Slack's was typically off by a factor of 2.6, either way. The ground state's own program gives the stresses. Our own scripts fit the elastic constants to them, and apply the published formulas."}, "structure": {"cell": {"a": 2.723, "c": 3.634}, "sites": [["Fe", "1a", 0, 0, 0], ["Pt", "1d", 0.5, 0.5, 0.5]], "relaxed_in": "vdW-DF-cx", "starting_structure": "a measured one from the Crystallography Open Database"}, "values": {"longitudinal_sound_speed_of_a_polycrystal_in_km/s": 4.9, "shear_sound_speed_of_a_polycrystal_in_km/s": 2.67, "Debye_mean_of_the_sound_speeds_in_km/s": 2.96, "highest_sound_speed_in_any_direction_in_km/s": 5.18, "lowest_sound_speed_in_any_direction_in_km/s": 2.14, "acoustic_impedance_of_a_polycrystal_in_MRayl": 75.7, "Debye_temperature_from_the_elastic_constants_in_K": 370, "least_lattice_thermal_conductivity_at_300_K_by_Cahill's_model_in_W/(m_K)": 0.91, "lattice_thermal_conductivity_at_300_K_by_Slack's_formula_in_W/(m_K)": null}, "notes_on_the_results": {"notes": ["Sound, from the elastic constants by VASP's vdW-DF-cx: in a polycrystal 4.90 km/s lengthwise and 2.67 in shear, from a bulk modulus of 223 GPa, a shear modulus of 111 GPa and a density of 15.46 g/cm³. Its acoustic impedance is 75.7 MRayl.", "The three waves' speeds in km/s are 5.11, 2.99 and 2.14 along a; 4.61, 2.99 and 2.99 along c. Over all directions they range from 2.14 to 5.18.", "Debye temperature: 370 K, from a mean speed of 2.96 km/s, which is over the single crystal's directions and weights the slowest waves most.", "Cahill's model gives 0.91 W/(m K) at 300 K for the conductivity that its lattice would have as a glass, which is roughly the least that it could have.", "In vdW-DF-cx it is a metal, whose electrons carry and scatter heat, so Slack's estimate is left out."]}, "run_times": {"this_calculation": ["The learned potential PET-OMat, finite-difference Hessian to precondition DFT's relaxation, 5 runs (4 atoms): 1 s each on 4 vCPUs (AMD EPYC), summing to 5 s.", "VASP, vdW-DF-cx relaxation in a fixed cell for the elastic constants, 5 runs (4 atoms, 7,290 k-points, spin-polarised, 1 step): 7.5 to 58 min each on 16 vCPUs, summing to 2.6 h.", "Together these used 41 vCPU-hours."]}}